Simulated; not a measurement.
{"formula": "KSn2I5", "space_group": "I4/mcm", "property": "relaxed structure and formation energy", "method": {"name": "r²SCAN+rVV10", "program": "our DFT code", "known_error": "On compounds with a large volume per atom in our tests, it missed measured formation enthalpies by 0.06 eV per atom and volumes by 1.7% on average. Its competing phases and elements may have used any of our builds. Put on one zero, their energies agreed within 0.13 meV per atom in nine of ten, but about one magnetic run in fifty ended in another state."}, "notes": ["A learned potential took the relaxation's first steps, and DFT finished it. No distortion of lower symmetry was looked for, except any that an order of spins or orbitals brings, so the crystal may be unstable against one.", "The values with spin–orbit coupling rest on a further run, with no atom moved. All the others leave it out. In our tests on six compounds, our DFT code and VASP differed by 0.01 eV per atom on average in the coupling's effect on the formation energy.", "The hull is built from a list of measured and predicted phases of these elements, in the same method. Most of those were relaxed by a learned potential and then loosely by DFT, which in a few left the potential's cell as it was.", "A label such as I1 counts that element's sites, in the structure's order.", "The formation energy is relative to bcc K, grey Sn and solid I₂.", "Our list of phases has no other structure of this formula, so none was compared.", "The gap of a halide in r²SCAN+rVV10 is typically 25 to 35% too narrow, by our tests.", "With spin–orbit coupling a gap in r²SCAN+rVV10 is usually too narrow, so it needn't be nearer the real one than the gap without."], "structure": {"cell": {"a": 8.832, "c": 15.467}, "sites": [["K", "4a", 0, 0, 0.25], ["Sn", "8h", 0.1759, 0.6759, 0], ["I", "4c", 0, 0, 0], ["I", "16l", 0.1588, 0.6588, 0.3603]], "relaxed_in": "r²SCAN+rVV10", "before_relaxation": {"source": "a calculated one from the Materials Project", "space_group": "I4/mcm", "cell": {"a": 9.01, "c": 16.051}, "sites": [["K", "4a", 0, 0, 0.25], ["Sn", "8h", 0.1778, 0.6778, 0], ["I", "4c", 0, 0, 0], ["I", "16l", 0.1587, 0.6587, 0.3646]]}}, "values": {"formation_energy_eV_per_atom": -0.815, "energy_above_hull_meV_per_atom": 4, "cohesive_energy_eV_per_atom": 2.7, "band_gap_eV": 1.6, "gap_is_direct": false, "least_direct_gap_eV": 1.67, "density_g_per_cm3": 5.02, "volume_Å3_per_atom": 37.7, "magnetic_order": "none", "formation_energy_with_spin_orbit_eV_per_atom": -0.796, "band_gap_with_spin_orbit_eV": 1.47, "least_direct_gap_with_spin_orbit_eV": 1.51, "dimensions_of_bonding": 3, "is_polar": false, "nearest_neighbours_Å": {"Sn–I": 2.99, "K–I": 3.74}, "neighbours": {"K": "10 I (8 at 3.74 and 2 at 3.87 Å)", "Sn": "8 I (2 at 2.99, 2 at 3.26 and 4 at 3.67 Å)", "I1": "4 Sn at 3.26 Å and 2 K at 3.87 Å", "I2": "3 Sn (1 at 2.99 and 2 at 3.67 Å) and 2 K at 3.74 Å"}, "lowest_mixture_of_other_formulas": [{"formula": "KSnI3", "space_group": "Pnma", "share_of_atoms": 0.625, "formation_energy_eV_per_atom": -0.997, "structure_is_from": "the Materials Project"}, {"formula": "SnI2", "space_group": "P3m1", "share_of_atoms": 0.375, "formation_energy_eV_per_atom": -0.523, "structure_is_by_analogy": true}], "energy_above_that_mixture_meV_per_atom": 4}, "notes_on_the_results": {"notes": ["Through its 8 I, Sn shares faces with 5 Sn, and corners with 2 Sn. That count leaves out K.", "No moments survive from a start with parallel spins.", "The band gap is indirect, from a point near k = (0.5, 0, 0.03) to the zone-boundary point k = (0, 0, 1). The least direct gap lies at the zone-boundary point k = (0, 0, 1). Here k is in the reciprocal axes of the conventional cell."]}, "run_times": {"relaxation_and_ground_state": ["Our DFT code, r²SCAN+rVV10 single point, 2 runs (16 atoms, 16 k-points): 17 s and 38 s (spin-polarised) on 4 vCPUs (AMD EPYC).", "Our DFT code, r²SCAN+rVV10 relaxation, 2 runs (16 atoms): 12 s (75 k-points, 2 steps) and 21 s (16 k-points, 10 steps) on 16 vCPUs (AMD EPYC).", "Our DFT code, r²SCAN+rVV10 single point with band energies, 2 runs (16 atoms, 16 k-points): 11 s (bands at 31 k-points) and 17 s (bands at 38 k-points) on 16 vCPUs (AMD EPYC).", "Our DFT code, r²SCAN+rVV10+SOC single point with band energies, 2 runs (16 atoms, 16 k-points): 23 s (bands at 9 k-points) and 57 s (with a search for the band edges over many further k-points) on 16 vCPUs (AMD EPYC).", "Together these used 41 vCPU-minutes."]}}